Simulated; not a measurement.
{"formula": "SrPd2S3", "space_group": "P4_12_12", "property": "spin–orbit splittings at the band edges", "method": {"name": "r²SCAN with spin–orbit coupling", "program": "dft", "known_error": "In our tests on 11 semiconductors with no atom heavier than tellurium, r²SCAN's split-off energies were typically 5% under the measured ones (in Carrier and Wei, arXiv:cond-mat/0403409), while its gaps are usually too narrow, and its spin splittings have had only one test against measurement (Sakano et al., arXiv:1205.3005)."}, "notes": ["The bands, and so the gap, were made self-consistent with spin–orbit coupling, with no atom moved.", "Coordinates of k are in the reciprocal axes of the conventional cell.", "The remaining notes are on the crystal's structure and ground state.", "The gap in r²SCAN is typically 20 to 30% too narrow, by our tests."], "caution": "The crystal's structure or ground state is in some doubt; see the notes after the results.", "structure": {"cell": {"a": 6.707, "c": 12.305}, "sites": [["Sr", "4a", 0.2234, 0.2234, 0], ["Pd", "8b", -0.0057, 0.2491, 0.3754], ["S", "4a", 0.7553, 0.7553, 0], ["S", "8b", 0.1853, 0.2447, 0.7552]], "relaxed_in": "r²SCAN", "starting_structure": "a guess, made by putting other elements into a known structure and scaling its cell"}, "values": {"r²SCAN_gap_without_the_coupling_eV": 1.11, "r²SCAN_gap_with_the_coupling_eV": 1.11, "valence_top_at": "Γ", "conduction_bottom_at": "near k = (0.42, 0, 0)", "valence_spin_splitting_meV": 0, "valence_spin_splitting_coefficient_α_eV_Å": "under 0.05", "conduction_spin_splitting_meV": 0}, "ground_state": {"method": "r²SCAN", "program": "dft", "energy_above_hull_meV_per_atom": 97, "magnetic_order": "none"}, "notes_on_the_results": {"notes": ["Without the coupling, neither edge is a threefold level that lies clear of the other bands, so no split-off energy is given.", "Spins at the valence edge: the band's two branches lie within 1 meV of each other. Near Γ they have no splitting that is linear in k, or one with a coefficient under 0.05 eV Å. The fit gives about 0.043, which is too small to be resolved here.", "Spins at the conduction edge: the band's two branches lie within 1 meV of each other. The edge lies 0.078 Å⁻¹ from X, where time reversal makes them meet, and 61 meV lower than the band there. That is more than the splitting, so the edge has been moved by something else, and no linear coefficient describes it.", "The remaining notes are on the crystal's structure and ground state.", "The crystal's relaxation moved far from the starting structure."]}, "run_times": {"this_property": ["r²SCAN+SOC single point with band energies (24 atoms, 16 k-points, with a search for the band edges over many further k-points): 2.4 min on 16 vCPUs (AMD EPYC)."]}}